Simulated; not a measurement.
{"formula": "BAs", "crystal": "BAs", "space_group": "F-43m", "property": "how much a point defect lowers the lattice thermal conductivity", "of": {"defect": "Cu on B's site", "site": "4a (0, 0, 0)", "charge": -2, "unpaired_electrons": 0, "guest's_distance_from_that_site_in_r²SCAN_Å": 0.0, "masses_amu": {"Cu": 63.5, "B": 10.8}, "1e20_per_cm3_as_percent_of_the_atoms": 0.14}, "series": ["Defects on B's site in BAs, at a charge of −2, as scatterers of heat", "Cu on B's site in BAs, at each charge, as a scatterer of heat", "Cu on B's site in different crystals, at a charge of −2, as a scatterer of heat"], "method": {"programs": "VASP 6.6.1 for the forces, phono3py 4.13 for three-phonon scattering and the Boltzmann equation, FourPhonon 1.3 for four-phonon scattering, and our own scripts for the sum over the three lowest branches, isotope scattering (by Tamura's formula), relaxations, force constants and T-matrix", "steps": ["The defect's spin and starting structure were taken from a separate search of ours in VASP, among several structures. By that search's energies in r²SCAN, set against HSE06's band edges, this is its stable charge for Fermi levels from 1.42 to 1.83 eV above the valence-band top, in a gap of 1.83 eV.", "It was relaxed in r²SCAN in supercells of 64 and 216 sites, and from r²SCAN's structure in HSE06 and in PBEsol in 64, each at that method's own lattice constants, in a uniform background charge. Since one k-point can distort a defect in the small supercell, r²SCAN relaxed it there with 4 symmetric ones, and the force that one alone then leaves was taken out of the other two methods' relaxations. Its distances and stretching constants are given for the large supercell in r²SCAN, and for the small one in the other two.", "In each of those, force constants were calculated for the guest and its first neighbours, and for any far-moved or spin-bearing atoms and their neighbours, by moves of ±0.02 Å, with symmetry used for equivalent atoms. In r²SCAN's small supercell that was done for the nearest 17 atoms, out to about the second neighbours, and every method takes the outer ones' part from there. HSE06 and PBEsol take the change from the small supercell to the large one from r²SCAN. Further out, to about 9 Å, the change in the force constants comes from the defect's strain and the pure crystal's third-order constants.", "Each phonon's rate of scattering is the T-matrix's, which holds to all orders for one defect in an endless crystal (after Mingo and others, 2010). It's averaged over the defect's orientations, multiplied by the concentration, and added to the phonon's other rates. A rate that is given for a frequency is a weighted mean over the phonons within about 12% of it, each scaled to it as the fourth power (or within about 20% and as the square, for the pure crystal's). So near a sharp resonance it can be far from the rate at that very frequency. Mass and bonds interfere, so their separate parts don't add up to the whole. A resonance here is a frequency at which one scattering channel's phase shift rises through an odd multiple of π/2, where that channel scatters as strongly as it can. It may be sharp or very broad, and is counted only if the shift goes on by at least 0.1π before it falls back. The shifts are found with the crystal's spectrum smoothed over about 0.2% of its highest frequency, so a resonance that needs a sharper feature of that spectrum, such as a flat band's edge, isn't counted. In 200 tests on coarser grids of frequencies and wavevectors, 96% gave the same result within 3%. In the others the lowest resonance moved by up to 60%, or was found on only one grid.", "The pure crystal was relaxed in each method, at 0 K and with no thermal expansion. HSE06's was relaxed in r²SCAN with the hybrid's change in the forces and stress added, as found in a supercell of 64 atoms.", "Its harmonic force constants come from moving each atom by ±0.02 Å, in r²SCAN in a supercell of 216 atoms. HSE06's and PBEsol's are those, plus the method's own difference from r²SCAN in 64 atoms. Each supercell has one k-point, away from Γ, and a cutoff of 420 eV. The dipoles' long-range part has VASP's Born charges in PBEsol, and the electronic permittivity in r²SCAN from our DFT code.", "Its third- and fourth-order constants were fitted to the forces in small, randomly shaken supercells, in r²SCAN and in PBEsol. HSE06 has no fit of its own. It takes r²SCAN's, with the third order multiplied by 1.04, the ratio of the two methods' cubic forces in one shaken supercell.", "The conductivity is the lattice's alone, with three-phonon, four-phonon and natural isotope scattering, and is a mean over directions unless one is named. Relaxation times were summed over a mesh of 29,791 wavevectors, except in the three lowest branches, which our own script summed over 6,000 distinct ones that crowd towards Γ. There the three- and four-phonon rates are interpolated, with the three-phonon ones near Γ calculated on meshes two and four times as fine. For longer waves than were calculated, both are taken to fall as the square of the frequency. What the full solution of the Boltzmann equation adds to the relaxation times' result was taken from a mesh of 9,261 wavevectors, and the tunnelling between branches was added."], "known_error": "This method missed our pass mark against measurements at 300 K. For 11 impurities that give few free carriers, r²SCAN's added thermal resistivity is typically off by a factor of 1.6, either way, where the mark was 1.5. The worst three are off by 2.5 to 3, and the conductivity itself typically by 22%. Of 21 pairs of their samples that differ clearly, 15 are in the right order. A twelfth impurity gave no result. It's much worse for dopants that give free carriers. For five in Si, 3C-SiC and GaN, the measured added resistivity is typically four times r²SCAN's, and can be far more, probably because the carriers' own scattering is left out. So these values aren't those of a crystal with that many free carriers. The change in the force constants is cut off beyond the nearest atoms, in every method alike. Against r²SCAN's own forces for a frozen sound wave, on ten dopants, that put the bonds' part of the scattering off by about 10% in the middle of the acoustic band, and by a typical factor of 1.5 (2.7 at worst) at the lowest frequencies tested, either way. Against published calculations of 12 defects, r²SCAN's added resistivity is within 40% for nine. For three shallow dopants it's about two to four times smaller than theirs, which we haven't explained."}, "results": {"r²SCAN": {"mean_conductivity_at_300_K_without_free_carriers_W_per_m_K": {"pure": 1450, "1e17 per cm³": 1410, "1e18 per cm³": 1170, "1e19 per cm³": 523, "1e20 per cm³": 142, "1e21 per cm³": 47.6}, "defects_per_cm3_that_lower_it_by": {"a tenth": 4.6e+17, "half": 5.1e+18}, "with_1e20_defects_per_cm3": {"fall_at_300_K_percent": 90, "added_thermal_resistivity_at_300_K_m_K_per_kW": 6.4, "conductivity_at_300_K_with_part_of_the_scattering_W_per_m_K": {"the change of mass alone": 265, "the change of the bonds alone": 190}, "other_conductivities_W_per_m_K": {"at 200 K": {"pure": 2620, "with_defects": 190}, "at 400 K": {"pure": 882, "with_defects": 119}, "at 600 K": {"pure": 435, "with_defects": 94.7}, "with boundaries that limit free paths to 20 nm, at 300 K": {"pure": 24.7, "with_defects": 18.2}, "with boundaries that limit free paths to 100 nm, at 300 K": {"pure": 111, "with_defects": 46.7}, "with boundaries that limit free paths to 1000 nm, at 300 K": {"pure": 617, "with_defects": 88.1}}, "below_which_half_of_the_heat_is_carried_by_relaxation_times_at_300_K": {"frequency_THz": {"pure": 5.7}, "free_path_nm": {"pure": 870}}, "mean_scattering_rates_of_phonons_at_300_K_per_ns": {"1.5 THz": {"by_the_defects": 0.36, "by_their_mass_alone": 0.12, "by_their_bonds_alone": 0.19, "in_the_pure_crystal": 3.8}, "2 THz": {"by_the_defects": 1.5, "by_their_mass_alone": 0.45, "by_their_bonds_alone": 0.63, "in_the_pure_crystal": 7.9}, "3 THz": {"by_the_defects": 37, "by_their_mass_alone": 3.7, "by_their_bonds_alone": 4.8, "in_the_pure_crystal": 8.1}, "4 THz": {"by_the_defects": 120, "by_their_mass_alone": 27, "by_their_bonds_alone": 54, "in_the_pure_crystal": 4.7}, "6 THz": {"by_the_defects": 62, "by_their_mass_alone": 20, "by_their_bonds_alone": 56, "in_the_pure_crystal": 3.8}, "8 THz": {"by_the_defects": 40, "by_their_mass_alone": 11, "by_their_bonds_alone": 28, "in_the_pure_crystal": 9.2}}}, "lowest_resonance": {"frequency_THz": 3.6}, "the_guest's_neighbours": [{"to": "4 As", "distance_Å": 2.21, "stretching_constant_eV_per_Å2": 9.8}], "B's_neighbours_in_the_pure_crystal": [{"to": "4 As", "distance_Å": 2.07, "stretching_constant_eV_per_Å2": 8.2}], "principal_stiffnesses_against_moving_that_atom_alone_eV_per_Å2": {"Cu": [14.5, 14.5, 14.5], "B in the pure crystal": [16.8, 16.8, 16.8]}}, "HSE06": {"mean_conductivity_at_300_K_without_free_carriers_W_per_m_K": {"pure": 1620, "1e17 per cm³": 1570, "1e18 per cm³": 1280, "1e19 per cm³": 542, "1e20 per cm³": 143, "1e21 per cm³": 47.3}, "defects_per_cm3_that_lower_it_by": {"a tenth": 4.1e+17, "half": 4.4e+18}, "with_1e20_defects_per_cm3": {"fall_at_300_K_percent": 91, "added_thermal_resistivity_at_300_K_m_K_per_kW": 6.4, "conductivity_at_300_K_with_part_of_the_scattering_W_per_m_K": {"the change of mass alone": 284, "the change of the bonds alone": 185}, "other_conductivities_W_per_m_K": {"at 200 K": {"pure": 2810, "with_defects": 193}, "at 400 K": {"pure": 1010, "with_defects": 121}, "at 600 K": {"pure": 505, "with_defects": 96.8}, "with boundaries that limit free paths to 20 nm, at 300 K": {"pure": 25.3, "with_defects": 18.3}, "with boundaries that limit free paths to 100 nm, at 300 K": {"pure": 114, "with_defects": 46.4}, "with boundaries that limit free paths to 1000 nm, at 300 K": {"pure": 657, "with_defects": 87.0}}, "below_which_half_of_the_heat_is_carried_by_relaxation_times_at_300_K": {"frequency_THz": {"pure": 5.8}, "free_path_nm": {"pure": 960}}, "mean_scattering_rates_of_phonons_at_300_K_per_ns": {"1.5 THz": {"by_the_defects": 0.4, "by_their_mass_alone": 0.12, "by_their_bonds_alone": 0.22, "in_the_pure_crystal": 3.2}, "2 THz": {"by_the_defects": 1.7, "by_their_mass_alone": 0.43, "by_their_bonds_alone": 0.75, "in_the_pure_crystal": 6.8}, "3 THz": {"by_the_defects": 53, "by_their_mass_alone": 3.4, "by_their_bonds_alone": 5.9, "in_the_pure_crystal": 7.6}, "4 THz": {"by_the_defects": 110, "by_their_mass_alone": 25, "by_their_bonds_alone": 75, "in_the_pure_crystal": 4.7}, "6 THz": {"by_the_defects": 68, "by_their_mass_alone": 21, "by_their_bonds_alone": 64, "in_the_pure_crystal": 3.5}, "8 THz": {"by_the_defects": 47, "by_their_mass_alone": 10, "by_their_bonds_alone": 34, "in_the_pure_crystal": 8.4}}}, "lowest_resonance": {"frequency_THz": 3.5}, "the_guest's_neighbours": [{"to": "4 As", "distance_Å": 2.2, "stretching_constant_eV_per_Å2": 10.3}], "B's_neighbours_in_the_pure_crystal": [{"to": "4 As", "distance_Å": 2.06, "stretching_constant_eV_per_Å2": 8.9}], "principal_stiffnesses_against_moving_that_atom_alone_eV_per_Å2": {"Cu": [14.2, 14.2, 14.2], "B in the pure crystal": [17.8, 17.8, 17.8]}}, "PBEsol": {"mean_conductivity_at_300_K_without_free_carriers_W_per_m_K": {"pure": 1250, "1e17 per cm³": 1220, "1e18 per cm³": 1050, "1e19 per cm³": 498, "1e20 per cm³": 140, "1e21 per cm³": 45.8}, "defects_per_cm3_that_lower_it_by": {"a tenth": 5.6e+17, "half": 6.1e+18}, "with_1e20_defects_per_cm3": {"fall_at_300_K_percent": 89, "added_thermal_resistivity_at_300_K_m_K_per_kW": 6.4, "conductivity_at_300_K_with_part_of_the_scattering_W_per_m_K": {"the change of mass alone": 267, "the change of the bonds alone": 177}, "other_conductivities_W_per_m_K": {"at 200 K": {"pure": 2250, "with_defects": 188}, "at 400 K": {"pure": 770, "with_defects": 117}, "at 600 K": {"pure": 382, "with_defects": 92.0}, "with boundaries that limit free paths to 20 nm, at 300 K": {"pure": 24.3, "with_defects": 17.8}, "with boundaries that limit free paths to 100 nm, at 300 K": {"pure": 108, "with_defects": 45.5}, "with boundaries that limit free paths to 1000 nm, at 300 K": {"pure": 569, "with_defects": 85.6}}, "below_which_half_of_the_heat_is_carried_by_relaxation_times_at_300_K": {"frequency_THz": {"pure": 5.4}, "free_path_nm": {"pure": 840}}, "mean_scattering_rates_of_phonons_at_300_K_per_ns": {"1.5 THz": {"by_the_defects": 0.49, "by_their_mass_alone": 0.14, "by_their_bonds_alone": 0.26, "in_the_pure_crystal": 3.5}, "2 THz": {"by_the_defects": 2.3, "by_their_mass_alone": 0.51, "by_their_bonds_alone": 0.9, "in_the_pure_crystal": 7.3}, "3 THz": {"by_the_defects": 120, "by_their_mass_alone": 4.6, "by_their_bonds_alone": 8.5, "in_the_pure_crystal": 6.9}, "4 THz": {"by_the_defects": 90, "by_their_mass_alone": 31, "by_their_bonds_alone": 100, "in_the_pure_crystal": 4.9}, "6 THz": {"by_the_defects": 57, "by_their_mass_alone": 16, "by_their_bonds_alone": 50, "in_the_pure_crystal": 4.0}, "8 THz": {"by_the_defects": 37, "by_their_mass_alone": 8.1, "by_their_bonds_alone": 29, "in_the_pure_crystal": 11}}}, "lowest_resonance": {"frequency_THz": 3.3}, "the_guest's_neighbours": [{"to": "4 As", "distance_Å": 2.2, "stretching_constant_eV_per_Å2": 10.4}], "B's_neighbours_in_the_pure_crystal": [{"to": "4 As", "distance_Å": 2.07, "stretching_constant_eV_per_Å2": 8.4}], "principal_stiffnesses_against_moving_that_atom_alone_eV_per_Å2": {"Cu": [14.3, 14.3, 14.3], "B in the pure crystal": [16.6, 16.6, 16.6]}}}, "agreement": "At 300 K, 1e20 of these defects per cm³ lower the mean conductivity by 90% in r²SCAN, 91% in HSE06 and 89% in PBEsol. So the methods agree closely on the added resistivity, whose largest value is 1.00 times the smallest. Beside that of the B that it replaces, the guest's mean stiffness is 14% lower in r²SCAN, 20% lower in HSE06 and 14% lower in PBEsol. In r²SCAN the changes of mass and of the bonds scatter about equally; in HSE06 and PBEsol the change of the bonds alone scatters more than that of mass. The lowest resonance is at 3.6 THz in r²SCAN, 3.5 THz in HSE06 and 3.3 THz in PBEsol.", "structure": {"host": {"cell_in_Å": {"r²SCAN": {"a": 4.787}, "HSE06": {"a": 4.768}, "PBEsol": {"a": 4.778}}, "sites_in_r²SCAN": [["B", "4a", 0.0, 0.0, 0.0], ["As", "4c", 0.25, 0.25, 0.25]], "starting_structure": "a measured one from the Crystallography Open Database"}, "the_guest's_place_in_r²SCAN_as_fractions_of_the_cell": [0.0, 0.0, 0.0], "nearby_atoms_in_r²SCAN_in_Å_from_the_guest_with_x_along_a_and_y_in_the_plane_of_a_and_b": [["Cu", 0.0, 0.0, 0.0], ["As", 1.27, 1.27, 1.28], ["As", -1.27, -1.27, 1.27], ["As", -1.28, 1.27, -1.27], ["As", 1.27, -1.28, -1.27], ["B", 2.42, 2.42, 0.03], ["B", -2.42, -2.42, 0.03], ["B", -0.03, 2.42, -2.42], ["B", -0.03, -2.42, 2.42], ["B", 2.42, -0.03, -2.42], ["B", -2.42, -0.03, 2.42], ["B", -2.42, 0.03, -2.42], ["B", 2.42, 0.03, 2.42], ["B", 2.42, -2.42, -0.03], ["B", 0.03, -2.42, -2.42], ["B", -2.42, 2.42, -0.03], ["B", 0.03, 2.42, 2.42]]}, "notes": {"on all the methods": ["These values are for this defect alone, spread at random, with no clusters or precipitates. The higher concentrations may be far more than the crystal can dissolve.", "A charged defect comes with free carriers or with other defects that balance its charge, and their own scattering is left out, as is any heat that carriers conduct. For a shallow dopant, the free carriers can scatter more than the dopant does.", "Spin–orbit coupling is left out.", "In r²SCAN, the added resistivity at 1e20 per cm³ changes by 4.1% without the finest mesh of wavevectors, by relaxation times, and by 2.8% if the second neighbours' own force constants come from the strain alone.", "The pure crystal's own force constants and scattering rates were calculated once beforehand, in 80 core-hours, which the runs below leave out.", "VASP prints its BRMIX warning once in a charged cell's first, rough run, since that starts from neutral atoms' density. That one is harmless."]}, "run_times": ["r²SCAN relaxation in VASP, 2 runs (64 to 216 atoms): 369 to 829 s each on 32 vCPUs (AMD EPYC, Intel Xeon).", "r²SCAN relaxation in VASP (64 atoms): 110 s on 16 vCPUs (AMD EPYC).", "r²SCAN force constants in VASP (64 atoms): 420 s on 16 vCPUs (AMD EPYC).", "the change in the force constants, and the supercell's stability, 4 runs: 2 s each on 4 vCPUs (AMD EPYC, Intel Xeon).", "r²SCAN force constants in VASP (216 atoms): 1,631 s on 32 vCPUs (AMD EPYC).", "the T-matrix, and the Boltzmann equation in phono3py, 3 runs: 275 to 376 s each on 16 vCPUs (AMD EPYC, Intel Xeon).", "the scattering's phase shifts, for any resonances, 3 runs: 79 to 87 s each on 16 vCPUs (AMD EPYC).", "HSE06 relaxation in VASP (64 atoms): 338 s on 16 vCPUs (AMD EPYC).", "HSE06 force constants in VASP (64 atoms): 824 s on 16 vCPUs (AMD EPYC).", "PBEsol relaxation in VASP (64 atoms): 66 s on 16 vCPUs (AMD EPYC).", "PBEsol force constants in VASP (64 atoms): 106 s on 16 vCPUs (Intel Xeon)."]}